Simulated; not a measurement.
{"formula": "Ba8MgIn2", "space_group": "C2/m", "property": "orbital make-up of the electronic states", "method": {"name": "r²SCAN, with Löwdin's projections of the states", "program": "our DFT code", "known_error": "In our tests on 61 crystals, our DFT code and VASP agreed within 0.05 eV on a centre and 1 point on a share nine times in ten, but another choice of orbitals often changes a share by 10 to 60% of itself, and typically moves a centre by 0.1 eV, or by 0.3 for an early metal's d and 0.7 for a metal's p."}, "notes": ["Our DFT code projects the states on free atoms' orbitals, made orthogonal by Löwdin's method, and our own script averages over energy, so counts and shares are approximate.", "A shell's centre is the mean energy of the middle 80% of its filled states, over all its element's atoms, and its marks are the means around their 10% and 90% points. Its count includes its share of the bonds, so a formally empty shell has one too.", "Energies are from the Fermi level, and states are counted down to −17 eV. A shell may have gaps between its marks, so its centre is a mean and needn't be a level. Weight in a distant band can pull a mark far out, and the centre too.", "Densities of states are of both spins, and are converged to about 5%, except beside narrow peaks and in dips. Those at the Fermi level are averaged over about 0.1 eV, so beside a steep edge they take in its tail.", "The rest of the states lies in shells that aren't named, such as most elements' outer s, or in no orbital, as between the atoms. Most metals' empty p shells aren't projected on, so their neighbours' counts and shares take in part of that weight.", "The empty d shell of Ba is projected on for the shares, and not for the counts.", "The d shell of Ba is wide enough to take in part of the neighbours' states, so its weight at the Fermi level can be too high.", "These states are calculated without spin–orbit coupling, which would split Ba 5p and In 5p."], "caution": "The crystal's structure or ground state is in some doubt; see the notes after the results.", "structure": {"cell": {"a": 21.628, "b": 6.084, "c": 8.626, "beta": 109.41}, "sites": [["Ba", "4i", 0.102, 0, 0.4555], ["Ba", "4i", 0.1698, 0, 0.9588], ["Ba", "4i", 0.301, 0, 0.6986], ["Ba", "4i", 0.4687, 0, 0.2185], ["Mg", "2a", 0, 0, 0], ["In", "4i", 0.3158, 0, 0.303]], "relaxed_in": "r²SCAN", "starting_structure": "a calculated one from the Alexandria database"}, "values": {"filled_shells": {"Ba 5p": {"electrons_per_atom": 6.0, "centre_eV": -14.55, "lower_mark_eV": -14.8, "upper_mark_eV": -14.2}, "In 5s": {"electrons_per_atom": 1.7, "centre_eV": -4.85, "lower_mark_eV": -5.1, "upper_mark_eV": -3.8}, "In 5p": {"electrons_per_atom": 3.7, "centre_eV": -0.77, "lower_mark_eV": -2.4, "upper_mark_eV": -0.2}}, "states_at_the_fermi_level_per_eV_per_atom": 0.72, "mean_states_per_eV_per_atom_in_ranges_from_the_fermi_level": {"−1.5 to 0 eV": 1.03, "−0.3 to 0 eV": 0.96, "0 to 0.3 eV": 0.71, "0 to 1.5 eV": 1.28}, "shares_at_the_fermi_level_percent": {"Ba 5d": 63, "In 5p": 18, "the rest": 19}, "states_at_the_fermi_level_per_eV_per_atom_of_its_element": {"Ba 5d": 0.62, "In 5s": 0.017, "In 5p": 0.72}}, "ground_state": {"method": "r²SCAN", "program": "our DFT code", "energy_above_hull_meV_per_atom": 9, "magnetic_order": "ferrimagnetic", "kind_of_order_is_decided_in_this_method": false}, "notes_on_the_results": {"notes": ["Within 1.5 eV of the Fermi level the density of states, per eV and atom and averaged over about 0.1 eV, is highest (1.75) at +1.40 eV. Within 1.5 eV of the Fermi level it is lowest (0.45) at −1.00 eV.", "The remaining notes are on the crystal's structure and ground state.", "The magnetic order is undecided, since a rougher run with opposed spins, which are slight within the atomic spheres, ended near or below parallel spins and wasn't followed up. DFT often gives a metal weak moments that the real one lacks, so this one's may not be real."]}, "run_times": {"this_property": ["Our DFT code, r²SCAN single point with density of states, 8 runs (11 atoms, 968-point k-mesh for the density of states, spin-polarised): from 5.9 min to 15 min (both of those: 567 k-points) on 16 vCPUs (AMD EPYC), summing to 69 min.", "Of these, the runs added for the analysis of the shells (methods run: r²SCAN) used 9.2 vCPU-hours.", "Of these, the runs added for the analysis of the Fermi level (methods run: r²SCAN) used 9.2 vCPU-hours.", "A calculation may also rest on runs that weren't added for it."]}}